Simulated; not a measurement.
{"formula": "LaTiNbO6", "space_group": "C2", "property": "relaxed structure and formation energy", "method": {"name": "r²SCAN", "program": "dft", "known_error": "On oxides and halides in our tests, it missed measured formation enthalpies by 0.07 eV per atom and volumes by 1% on average. Its competing phases and elements may have used one too. Put on one zero, their energies agreed within 0.13 meV per atom in nine of ten, but about one magnetic run in fifty ended in another state."}, "notes": ["A learned potential took the relaxation's first steps, and DFT finished it. No distortion of lower symmetry was looked for, except any that an order of spins or orbitals brings, so the crystal may be unstable against one.", "The hull is built from a list of measured and predicted phases of these elements, in the same method. Most of those were relaxed by a learned potential and then loosely by DFT, which in a few left the potential's cell as it was.", "In our tests the cohesive energies of 22 transition metals missed by 0.4 eV per atom on average, and a compound carries its elements' errors in proportion.", "A label such as La1 counts that element's sites, in the structure's order.", "The relaxed crystal is itself among the listed phases, one from the Materials Project.", "In a wide-gap oxide of Ti, V, Nb, Ta, Mo or W, the gap in r²SCAN is typically 0 to 15% below the measured edge of absorption, by our tests."], "values": {"formation_energy_eV_per_atom": -3.381, "energy_above_hull_meV_per_atom": 14, "cohesive_energy_eV_per_atom": 6.95, "band_gap_eV": 3.74, "gap_is_direct": false, "least_direct_gap_eV": 3.88, "density_g_per_cm3": 5.27, "volume_Å3_per_atom": 13.15, "magnetic_order": "none", "dimensions_of_bonding": 3, "is_polar": true, "nearest_neighbours_Å": {"Ti–O": 1.87, "Nb–O": 1.91, "La–O": 2.42}, "neighbours": {"La1 and La2": "8 O at 2.42 to 2.75 Å", "Ti": "6 O at 1.87 to 2.02 Å [TiO₆ octahedron, angles 79 to 100°]", "Nb": "6 O at 1.91 to 2.05 Å [NbO₆ octahedron, angles 78 to 102°]", "O1, O4, O5 and O6": "1 Nb at 1.91 to 2.05 Å, 1 Ti at 1.87 to 2.02 Å (Nb–O–Ti 100 to 101°) and 1 La at 2.42 to 2.64 Å", "O2 and O3": "1 Ti at 1.98 to 2.00 Å, 1 Nb at 2.03 Å (Ti–O–Nb 97°) and 2 La (1 at 2.44 and 1 at 2.74 to 2.75 Å)"}, "shortest_distances_of_other_pairs_Å": {"Ti–Nb": 3.0, "La–Ti": 3.63, "La–Nb": 3.65}, "lowest_mixture_of_other_formulas": [{"formula": "LaNbO4", "space_group": "C2/c", "share_of_atoms": 0.667, "formation_energy_eV_per_atom": -3.424, "structure_is_from": "the Materials Project"}, {"formula": "TiO2", "space_group": "I4_1/amd", "share_of_atoms": 0.333, "formation_energy_eV_per_atom": -3.326, "structure_is_from": "the Materials Project"}], "energy_above_that_mixture_meV_per_atom": 10}, "structure": {"cell": {"a": 11.191, "b": 8.858, "c": 5.273, "beta": 115.06}, "sites": [["La", "2a", 0, 0, 0], ["La", "2b", 0, 0.3796, 0.5], ["Ti", "4c", 0.236, 0.6059, 0.2023], ["Nb", "4c", 0.2304, 0.77, 0.6955], ["O", "4c", 0.1411, 0.6063, 0.7931], ["O", "4c", 0.1406, 0.1498, 0.4041], ["O", "4c", 0.141, 0.2279, 0.9029], ["O", "4c", 0.1406, 0.7678, 0.2865], ["O", "4c", 0.1404, 0.9343, 0.7724], ["O", "4c", 0.1462, 0.4467, 0.2785]], "relaxed_in": "r²SCAN", "before_relaxation": {"source": "a calculated one from the Materials Project", "space_group": "C2", "cell": {"a": 11.278, "b": 8.947, "c": 5.322, "beta": 115.17}, "sites": [["La", "2a", 0, 0, 0], ["La", "2b", 0, 0.3776, 0.5], ["Ti", "4c", 0.2338, 0.6057, 0.2001], ["Nb", "4c", 0.2305, 0.7694, 0.6958], ["O", "4c", 0.1392, 0.6054, 0.7903], ["O", "4c", 0.1399, 0.1484, 0.4045], ["O", "4c", 0.14, 0.227, 0.901], ["O", "4c", 0.1396, 0.7688, 0.2825], ["O", "4c", 0.1416, 0.9348, 0.7778], ["O", "4c", 0.1441, 0.4476, 0.2784]]}}, "notes_on_the_results": {"notes": ["Through its 8 O, each La shares edges with 2 La, 2 Ti and 2 Nb, and corners with 4 Ti and 4 Nb. Through its 6 O, Ti shares edges with 2 La and 3 Nb, and corners with 4 La. Through its 6 O, Nb shares edges with 2 La and 3 Ti, and corners with 4 La.", "The formation energy is relative to double hcp La, ω-Ti (lower in r²SCAN than its usual form), bcc Nb and O₂ molecules.", "The crystal lies 14 meV per atom above another structure of this formula, one from the Materials Project in space group Pna2_1. That structure has a formation energy of −3.395 eV per atom and 12.6 Å³ per atom, and is listed with 36 atoms in its primitive cell. On its own mesh of k-points, that structure's gap is 3.4 eV in r²SCAN.", "The TiO₂ in the mixture lies 14 meV per atom below its usual form, which is in space group P4_2/mnm (COD 9001681).", "No moments survive from a start with parallel spins.", "The band gap is indirect, from a point near k = (0, 0.61, 0) to the zone-boundary point k = (0.5, 0.5, −0.5). The least direct gap lies at the zone-boundary point k = (0.5, 0.5, −0.5). Here k is in the reciprocal axes of the conventional cell."]}, "run_times": {"relaxation_and_ground_state": ["The learned potential PET-MAD, first guess at the structure, which DFT may not use (18 atoms): 18 s on 4 vCPUs (Intel Xeon).", "r²SCAN single point (18 atoms, 45 k-points, spin-polarised): 31 s on 4 vCPUs (AMD EPYC).", "r²SCAN single point (18 atoms, 175 k-points): 13 s on 16 vCPUs (AMD EPYC).", "r²SCAN relaxation (18 atoms, 45 k-points, 6 steps): 13 s on 16 vCPUs (AMD EPYC).", "r²SCAN single point with band energies (18 atoms, 45 k-points, bands at 80 k-points): 13 s on 16 vCPUs (AMD EPYC).", "r²SCAN single point with band energies, 2 runs (18 atoms, 45 k-points): 16 s (bands at 10 k-points) and 19 s (bands at 18 k-points) on 4 vCPUs (AMD EPYC).", "Together these used 16 vCPU-minutes."]}}